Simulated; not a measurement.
{"formula": "Ag3PSe4", "space_group": "Pmn2_1", "property": "electronic permittivity and Born charges", "method": {"name": "HSE06 perturbation theory, with the ions held, on the structure from r²SCAN", "program": "dft", "known_error": "In our tests of HSE06 on 19 crystals without moments, the electronic permittivity was typically 2% from the measured one, and at worst 35% too low."}, "notes": ["The structure's stability wasn't tested in HSE06.", "The remaining notes are on the crystal's structure and ground state.", "r²SCAN puts Cu's and Ag's filled d levels too high, so such a compound's gap is typically 0.6 to 1.1 eV too narrow, and can close."], "caution": "Some of these results are doubtful; see the notes after them.", "values": {"electronic_permittivity": null, "refractive_index": null, "principal_refractive_indices": null, "birefringence": null, "reflectance_below_the_gap": null, "electronic_polarisability_Å3_per_formula_unit": null, "electronic_permittivity_tensor": null, "born_charges_e": null}, "structure": {"cell": {"a": 7.957, "b": 7.346, "c": 6.675}, "sites": [["Ag", "2a", 0, 0.1626, 0], ["Ag", "4b", 0.2045, 0.2793, 0.3771], ["P", "2a", 0, 0.7986, 0.4069], ["Se", "2a", 0, 0.0644, 0.5688], ["Se", "2a", 0, 0.811, 0.0736], ["Se", "4b", 0.225, 0.6372, 0.5024]], "relaxed_in": "r²SCAN", "starting_structure": "a calculated one from the Materials Project"}, "ground_state": {"method": "r²SCAN", "program": "dft", "energy_above_hull_meV_per_atom": 2, "magnetic_order": "none"}, "notes_on_the_results": {"notes": ["The numbers that follow are only as calculated, and are too unsure to count as results. The response to a field didn't converge with the k-points of our usual mesh, and no finer one was run.", "Electronic permittivity ε∞, with the ions held: 6.97 along a, 6.90 along b and 7.09 along c, with a mean of 6.99. Well below the gap and above the vibrations, the mean gives a refractive index of 2.643, and the birefringence is 0.036.", "Born charges in e, as means over directions: Ag1 +1.16 (principal values +0.98, +1.09 and +1.42), Ag2 +1.18 (principal values +1.00, +1.18 and +1.35), P +2.29 (principal values +1.90, +2.47 and +2.48), Se1 −1.24 (principal values −2.05, −0.92 and −0.74), Se2 −1.58 (principal values −2.48, −1.20 and −1.06), Se3 −1.49 (principal values −2.37, −1.20 and −0.90).", "Where the gap without exact exchange is narrow or closed, as it is here, HSE06's electronic permittivity can be far off.", "The remaining notes are on the crystal's structure and ground state.", "The crystal's relaxation moved far from the starting structure."]}, "run_times": {"this_property": ["HSE06 single point (16 atoms, 24 k-points): 1.7 min on 16 vCPUs (AMD EPYC).", "HSE06 DFPT permittivity and Born charges with their ground state (16 atoms, 24 k-points): 23 min on 16 vCPUs (AMD EPYC).", "Together these used 6.5 vCPU-hours."]}}